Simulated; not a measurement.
{"series": "Ions by the loss of acac from Si(acac)X3, in the gas", "what_changes": "the ligand X", "about": "These values are gathered from the members' own records, and the series may have further members that aren't given here. A pair of members is compared in the methods that have both. The methods disagree on it if two put it in opposite orders, each by more than any stated margin, and it's otherwise too close to tell if one is within that margin. Signs are counted likewise. A percentage is null where the mean size is within the margin. Agreement between methods doesn't show that they're right.", "quantities": [{"quantity": "the threshold at 0 K of dissociative attachment, with the electron on what is lost, in eV", "methods_and_checks": ["A threshold is the least energy that an electron has to bring for the parts at rest, with no barrier or resonance calculated, and a negative one means that the step gives out energy. Single points in PySCF, in a triple-zeta basis with diffuse functions (quadruple zeta for CCSD(T)), on ωB97X-D3(BJ) structures, with a shared spin–orbit shift and, unless the value is vertical, zero-point energy. A member may never have been made. Each ion has the lowest form that any start reached. Other isomers weren't searched for, and may lie lower. Thresholds of attachment aren't checked against measurements."], "members": [{"member": "e⁻ + SiMe3(acac) → SiMe3 + acac⁻ (X = Me)", "ωB97M-V": 1.57, "PBE0-D3(BJ)": 1.33, "r²SCAN-D4": 1.24, "B2GP-PLYP-D3(BJ)": 1.47}, {"member": "e⁻ + SiF3(acac) → SiF3 + acac⁻ (X = F)", "ωB97M-V": 2.12, "PBE0-D3(BJ)": 1.92, "r²SCAN-D4": 1.89, "B2GP-PLYP-D3(BJ)": 1.99}, {"member": "e⁻ + SiCl3(acac) → SiCl3 + acac⁻ (X = Cl)", "ωB97M-V": 1.51, "PBE0-D3(BJ)": 1.29, "r²SCAN-D4": 1.22, "B2GP-PLYP-D3(BJ)": 1.41}, {"member": "e⁻ + Si(OMe)3(acac) → Si(OMe)3 + acac⁻ (X = OMe, methoxo)", "ωB97M-V": 1.78, "PBE0-D3(BJ)": 1.53, "r²SCAN-D4": 1.49, "B2GP-PLYP-D3(BJ)": 1.63}], "agreement": {"margin": 0.05, "all methods": {"on_each_member's_sign": {"agree": 4, "disagree": 0}, "on_each_pair's_order": {"agree": 5, "disagree": 0, "too_close_to_tell": 1}}, "PBE0-D3(BJ) against ωB97M-V": {"on_each_member's_sign": {"agree": 4, "disagree": 0}, "on_each_pair's_order": {"agree": 5, "disagree": 0, "too_close_to_tell": 1}, "mean_difference": -0.228, "mean_absolute_difference_as_percent_of_the_mean_size": 13.0, "mean_absolute_difference_in_changes_between_members_as_percent_of_their_mean_size": 8.3}, "r²SCAN-D4 against ωB97M-V": {"on_each_member's_sign": {"agree": 4, "disagree": 0}, "on_each_pair's_order": {"agree": 5, "disagree": 0, "too_close_to_tell": 1}, "mean_difference": -0.285, "mean_absolute_difference_as_percent_of_the_mean_size": 16.3, "mean_absolute_difference_in_changes_between_members_as_percent_of_their_mean_size": 14.7}, "B2GP-PLYP-D3(BJ) against ωB97M-V": {"on_each_member's_sign": {"agree": 4, "disagree": 0}, "on_each_pair's_order": {"agree": 6, "disagree": 0}, "mean_difference": -0.12, "mean_absolute_difference_as_percent_of_the_mean_size": 6.9, "mean_absolute_difference_in_changes_between_members_as_percent_of_their_mean_size": 8.8}}}, {"quantity": "the threshold at 0 K of dissociative ionisation, in eV", "methods_and_checks": ["A threshold is the least energy that an electron has to bring for the parts at rest, with no barrier or resonance calculated, and a negative one means that the step gives out energy. Single points in PySCF, in a triple-zeta basis with diffuse functions (quadruple zeta for CCSD(T)), on ωB97X-D3(BJ) structures, with a shared spin–orbit shift and, unless the value is vertical, zero-point energy. A member may never have been made. Each ion has the lowest form that any start reached. Other isomers weren't searched for, and may lie lower. The check that follows covers only the members that are marked as within it. On 16 measured thresholds of dissociative ionisation (of halomethanes, three hydrides and three carbonyls), ωB97M-V is off by a mean of 0.25 eV (2.1%), which passes the limit of 3% that was set beforehand, as do its trends."], "members": [{"member": "e⁻ + SiMe3(acac) → SiMe3⁺ + acac + 2 e⁻ (X = Me)", "ωB97M-V": 10.33, "PBE0-D3(BJ)": 10.25, "r²SCAN-D4": 10.25, "B2GP-PLYP-D3(BJ)": 10.44}, {"member": "e⁻ + SiF3(acac) → SiF3⁺ + acac + 2 e⁻ (X = F)", "ωB97M-V": 13.84, "PBE0-D3(BJ)": 13.85, "r²SCAN-D4": 13.84, "B2GP-PLYP-D3(BJ)": 13.9}, {"member": "e⁻ + SiCl3(acac) → SiCl3⁺ + acac + 2 e⁻ (X = Cl)", "ωB97M-V": 11.97, "PBE0-D3(BJ)": 11.93, "r²SCAN-D4": 11.91, "B2GP-PLYP-D3(BJ)": 12.05}, {"member": "e⁻ + Si(OMe)3(acac) → Si(OMe)3⁺ + acac + 2 e⁻ (X = OMe, methoxo)", "ωB97M-V": 10.45, "PBE0-D3(BJ)": 10.38, "r²SCAN-D4": 10.42, "B2GP-PLYP-D3(BJ)": 10.42}], "agreement": {"margin": 0.05, "all methods": {"on_each_member's_sign": {"agree": 4, "disagree": 0}, "on_each_pair's_order": {"agree": 5, "disagree": 0, "too_close_to_tell": 1}}, "PBE0-D3(BJ) against ωB97M-V": {"on_each_member's_sign": {"agree": 4, "disagree": 0}, "on_each_pair's_order": {"agree": 6, "disagree": 0}, "mean_difference": -0.045, "mean_absolute_difference_as_percent_of_the_mean_size": 0.4, "mean_absolute_difference_in_changes_between_members_as_percent_of_their_mean_size": 2.5}, "r²SCAN-D4 against ωB97M-V": {"on_each_member's_sign": {"agree": 4, "disagree": 0}, "on_each_pair's_order": {"agree": 6, "disagree": 0}, "mean_difference": -0.0425, "mean_absolute_difference_as_percent_of_the_mean_size": 0.4, "mean_absolute_difference_in_changes_between_members_as_percent_of_their_mean_size": 2.2}, "B2GP-PLYP-D3(BJ) against ωB97M-V": {"on_each_member's_sign": {"agree": 4, "disagree": 0}, "on_each_pair's_order": {"agree": 5, "disagree": 0, "too_close_to_tell": 1}, "mean_difference": 0.055, "mean_absolute_difference_as_percent_of_the_mean_size": 0.6, "mean_absolute_difference_in_changes_between_members_as_percent_of_their_mean_size": 3.7}}}, {"quantity": "the threshold at 0 K of dissociative attachment, with the electron on what remains, in eV", "methods_and_checks": ["A threshold is the least energy that an electron has to bring for the parts at rest, with no barrier or resonance calculated, and a negative one means that the step gives out energy. Single points in PySCF, in a triple-zeta basis with diffuse functions (quadruple zeta for CCSD(T)), on ωB97X-D3(BJ) structures, with a shared spin–orbit shift and, unless the value is vertical, zero-point energy. A member may never have been made. Each ion has the lowest form that any start reached. Other isomers weren't searched for, and may lie lower. Thresholds of attachment aren't checked against measurements."], "members": [{"member": "e⁻ + SiMe3(acac) → SiMe3⁻ + acac (X = Me)", "ωB97M-V": 3.36, "PBE0-D3(BJ)": 3.3, "r²SCAN-D4": 3.27, "B2GP-PLYP-D3(BJ)": 3.51}, {"member": "e⁻ + SiF3(acac) → SiF3⁻ + acac (X = F)", "ωB97M-V": 2.29, "PBE0-D3(BJ)": 2.32, "r²SCAN-D4": 2.44, "B2GP-PLYP-D3(BJ)": 2.49}, {"member": "e⁻ + SiCl3(acac) → SiCl3⁻ + acac (X = Cl)", "ωB97M-V": 1.2, "PBE0-D3(BJ)": 1.19, "r²SCAN-D4": 1.24, "B2GP-PLYP-D3(BJ)": 1.37}, {"member": "e⁻ + Si(OMe)3(acac) → Si(OMe)3⁻ + acac (X = OMe, methoxo)", "ωB97M-V": 2.96, "PBE0-D3(BJ)": 2.91, "r²SCAN-D4": 2.98, "B2GP-PLYP-D3(BJ)": 3.15}], "agreement": {"margin": 0.05, "all methods": {"on_each_member's_sign": {"agree": 4, "disagree": 0}, "on_each_pair's_order": {"agree": 6, "disagree": 0}}, "PBE0-D3(BJ) against ωB97M-V": {"on_each_member's_sign": {"agree": 4, "disagree": 0}, "on_each_pair's_order": {"agree": 6, "disagree": 0}, "mean_difference": -0.0225, "mean_absolute_difference_as_percent_of_the_mean_size": 1.5, "mean_absolute_difference_in_changes_between_members_as_percent_of_their_mean_size": 4.3}, "r²SCAN-D4 against ωB97M-V": {"on_each_member's_sign": {"agree": 4, "disagree": 0}, "on_each_pair's_order": {"agree": 6, "disagree": 0}, "mean_difference": 0.03, "mean_absolute_difference_as_percent_of_the_mean_size": 3.1, "mean_absolute_difference_in_changes_between_members_as_percent_of_their_mean_size": 10.3}, "B2GP-PLYP-D3(BJ) against ωB97M-V": {"on_each_member's_sign": {"agree": 4, "disagree": 0}, "on_each_pair's_order": {"agree": 6, "disagree": 0}, "mean_difference": 0.178, "mean_absolute_difference_as_percent_of_the_mean_size": 7.2, "mean_absolute_difference_in_changes_between_members_as_percent_of_their_mean_size": 2.4}}}]}